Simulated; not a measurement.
{"formula": "Zr8Pd3In", "space_group": "P4/mmm", "property": "plasma frequency and Fermi velocity", "method": {"name": "r²SCAN", "program": "The DFT code and BoltzTraP2 26.3.1", "known_error": "In our tests on 28 metals, its plasma frequencies missed the measured ones by 13% in the median and were mostly too high, most of all in the magnets Fe and FeSn, at 1.7 and 2.6 times the measured."}, "notes": ["BoltzTraP2 interpolated the bands from 240 irreducible k-points. The sums over the Fermi surface are at 300 K, without spin–orbit coupling. The plasma frequency is Drude's, unscreened. All electrons are taken to have one mean free path λ, which isn't calculated. Correlations that make electrons heavier are left out."], "values": {"plasma_frequency_eV": 3.65, "rms_fermi_velocity_1e5_m_per_s": 3.73, "resistivity_times_mean_free_path_1e-16_ohm_m2": 15.1, "lowest_plasma_frequency_eV": 2.8, "highest_plasma_frequency_eV": 4.01, "resistivity_times_mean_free_path_along_best_axis_1e-16_ohm_m2": 12.5, "resistivity_times_mean_free_path_along_worst_axis_1e-16_ohm_m2": 25.9}, "structure": {"cell": {"a": 3.332, "c": 22.417}, "sites": [["Zr", "2g", 0, 0, 0.1657], ["Zr", "2g", 0, 0, 0.3173], ["Zr", "2h", 0.5, 0.5, 0.0755], ["Zr", "2h", 0.5, 0.5, 0.4094], ["Pd", "1a", 0, 0, 0], ["Pd", "2h", 0.5, 0.5, 0.2419], ["In", "1b", 0, 0, 0.5]], "relaxed_in": "r²SCAN", "starting_structure": "a calculated one, made by putting other elements into a structure from the Materials Project or the Crystallography Open Database and relaxing it with the learned potential PET-OMat"}, "ground_state": {"method": "r²SCAN", "program": "dft", "energy_above_hull_meV_per_atom": 24, "magnetic_order": "none"}, "notes_on_the_results": {"notes": ["The plasma frequency is 4.01 eV in the ab plane and 2.80 along c, with a root mean square of 3.65. On their own k-mesh, these sums have 0.76 states per eV and atom at the Fermi level.", "The resistivity times λ is 12.5 × 10⁻¹⁶ Ω m² in the ab plane and 25.9 along c, with a harmonic mean of 15.1."]}, "run_times": {"this_property": ["r²SCAN single point with band energies, 5 runs (12 atoms, 196 k-points): from 8 s (bands at 56 k-points) to 32 s (bands at 320 k-points) on 16 vCPUs (AMD EPYC), summing to 99 s.", "BoltzTraP2, band interpolation and Boltzmann transport, 3 runs (12 atoms, 9 bands): from 4 s (56 irreducible k-points) to 5 s (100 irreducible k-points) on 4 vCPUs (AMD EPYC), summing to 13 s.", "Together these used 27 vCPU-minutes."]}}